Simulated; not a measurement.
{"formula": "Li4PuO4", "space_group": "C2/m", "property": "magnetic ground state among collinear orders", "method": {"name": "r²SCAN", "program": "dft", "known_error": "On compounds of Ce, Yb and the actinides in our tests, it told rightly whether a magnet has a net moment or is an antiferromagnet in 29 of 41, and gave moments to 30 of 43 that have no magnetic order."}, "notes": ["The moments are spins alone, and a site's is that within a sphere whose radius is about 0.4 of its atom's shortest bond.", "A label such as O1 counts that element's sites, in the structure's order.", "The values with spin–orbit coupling rest on a further run, with no atom moved and the spins started along c. All the others leave it out. A small change in an actinide's spin doesn't show that the coupling matters little.", "A partly filled 5f shell has several states in r²SCAN, and a calculation can end in one that is up to 0.1 eV per atom above the lowest, with another gap and another ranking of the magnetic orders.", "The moments on plutonium are the spins alone, without the orbital moment, which opposes the spin and is usually as large or larger. The real moments on plutonium, and their order, may be quite different, or they may vanish.", "The fillings of the 5f orbitals in these states weren't compared, so some of the difference between them may not be a coupling of the spins.", "r²SCAN puts the filled 5f levels of plutonium too high and the empty ones too low, so the real gap may be much wider than r²SCAN's, as it was by 1.5 to 2 eV in our tests of three dioxides.", "With spin–orbit coupling a gap in r²SCAN is usually too narrow, so it needn't be nearer the real one than the gap without."], "caution": "Some of these results are doubtful; see the notes after them.", "structure": {"cell": {"a": 10.291, "b": 3.273, "c": 7.566, "beta": 124.19}, "sites": [["Li", "4i", 0.1992, 0, 0.8117], ["Li", "4i", 0.3548, 0, 0.6075], ["Pu", "2a", 0, 0, 0], ["O", "4i", 0.2193, 0, 0.3063], ["O", "4i", 0.4157, 0, 0.1189]], "relaxed_in": "r²SCAN", "starting_structure": "a calculated one from the Alexandria database"}, "values": {"magnetic_order": "antiferromagnetic", "kind_of_order_is_decided_in_this_method": true, "net_moment_μB_per_formula_unit": 0.0, "site_moments_μB": {"Pu": [3.44, -3.44], "O1": [0.05, -0.05]}, "with_spin_orbit": {"sizes_of_spin_moments_μB": {"Pu": 3.27}}, "without_it_on_the_same_k_points": {"sizes_of_spin_moments_μB": {"Pu": 3.44}}, "list_of_orders": [{"order": "the ground state's order (spins opposed in all of the Pu–Pu pairs at 3.28 Å, half at 5.40 Å, half at 6.53 Å and none at 6.57 Å)", "energy_meV_per_magnetic_atom": -31}, {"order": "spins opposed in half of the Pu–Pu pairs at 3.28 Å, 1/4 at 5.40 Å, 1/4 at 6.53 Å and all at 6.57 Å", "energy_meV_per_magnetic_atom": -15.0}, {"order": "spins opposed in half of the Pu–Pu pairs at 3.28 Å, 3/4 at 5.40 Å, 3/4 at 6.53 Å and all at 6.57 Å", "energy_meV_per_magnetic_atom": -14.2}, {"order": "parallel spins", "energy_meV_per_magnetic_atom": 0}]}, "ground_state": {"method": "r²SCAN", "program": "dft", "energy_above_hull_meV_per_atom": 98}, "notes_on_the_results": {"notes": ["By their coarse meshes of k-points, the list's energies can be several meV off.", "Spins are opposed in all of the Pu–Pu pairs at 3.27 Å. The spins form alternating (1 1 −1) layers, 3.0 Å apart.", "This is the lowest state found from seven collinear starts. The list's distances and energies, per Pu, are from rougher runs with fewer k-points, on the structure relaxed from parallel spins. With the two compared states relaxed and with the full k-points, this state lies 31 meV per Pu below parallel spins. The list leaves out further states, from +0.7 up."]}}